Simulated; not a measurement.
{"formula": "FrNiGaF6", "space_group": "Imma", "property": "altermagnetism and spin splitting", "method": {"name": "r²SCAN+U (U = 2.4 eV on Ni)", "program": "dft", "known_error": "Its classing of a given order agreed with a second analysis for all 137 antiferromagnets in our tests, and r²SCAN overstated the largest splitting by 40% in the one metal that we set against photoemission (Yang et al., arXiv:2405.12575)."}, "notes": ["These values belong to the calculated collinear order, which may well not be the real one, and another order would have others.", "The remaining notes are on the crystal's structure and ground state.", "Nearly all the compounds of Fr from which the hull is built are copies of like elements' compounds, so a missing competing phase is likelier than usual.", "In our tests on five chlorides and bromides, the gap in r²SCAN with a U was up to 1.5 eV too narrow. We have tested no fluoride, whose gap may be several eV too narrow.", "r²SCAN+U can choose the wrong magnetic order, or give one to a crystal that really has none."], "caution": "Some of these results are doubtful; see the notes after them.", "structure": {"cell": {"a": 7.288, "b": 7.301, "c": 10.297}, "sites": [["Fr", "4e", 0, 0.25, 0.6225], ["Ni", "4c", 0.25, 0.25, 0.25], ["Ga", "4a", 0, 0, 0], ["F", "4e", 0, 0.25, 0.3239], ["F", "4e", 0, 0.25, 0.9399], ["F", "16j", 0.1839, 0.05, 0.1221]], "relaxed_in": "r²SCAN+U (U = 2.4 eV on Ni)", "starting_structure": "a guess, made by putting other elements into another crystal's structure, with its cell estimated from like compounds, by learned potentials and a fit to DFT's volumes"}, "values": {"is_altermagnet": true, "largest_spin_moment_within_a_sphere_μB": 1.75, "wave_type": "d", "mean_splitting_in_the_top_1_eV_of_filled_states_eV": 0.01, "mean_splitting_in_the_bottom_1_eV_of_empty_states_eV": 0.031, "largest_splitting_in_those_filled_states_eV": 0.117, "is_clearly_below_other_sorts_of_order": false, "best_other_order_less_best_altermagnet_meV_per_magnetic_atom": 0.3}, "ground_state": {"method": "r²SCAN+U", "program": "dft", "energy_above_hull_meV_per_atom": 0, "magnetic_order": "antiferromagnetic"}, "notes_on_the_results": {"notes": ["In the calculated order, spins are opposed in all of the Ni–Ni pairs at 3.64 Å. The real crystal's pattern can be another.", "It is an altermagnet, of d-wave type. No translation or inversion takes one spin's atoms to the other's, but a twofold rotation does. So the two spins' bands are split, with a sign that changes across two surfaces through Γ. Of the orders that were searched, the best that isn't an altermagnet lies within 0.5 meV per Ni of it, which is too close to rank. That compares the best order of each sort on the structure and k-points of the search's rougher runs, and so leaves out what each gains by relaxing. An order that alternates from cell to cell is no altermagnet. For each of the 4 distinct ways to double the cell, the one that is most like this order was also run, with no atom moved from this order's own relaxed structure. The lowest of those, which alternates across the (011) planes, lies within 0.5 meV per Ni of it, which is too close to rank. The energy that is given for the best other order counts the lowest of the doubled cells too.", "The splittings leave out spin–orbit coupling, and are between each band and the same band of the other spin at its k-point. A mean splitting is over a mesh of 251 k-points that is skewed to keep off the planes where symmetry allows no splitting. The largest splitting found in the top 1 eV of the filled states is 0.12 eV, between −0.99 and −0.87 eV from the valence top, at a point near k = (0.33, 0.09, 0.33). Bands are paired in order of energy, which understates a splitting where they cross. Here k is in the reciprocal axes of the conventional cell."]}, "run_times": {"this_property": ["r²SCAN+U single point with band energies (18 atoms, 5×5×5 k-mesh, bands at 125 k-points, spin-polarised): 83 s on 16 vCPUs (Intel Xeon).", "r²SCAN+U single point, 5 runs (spin-polarised): from 26 s to 1.7 min (both of those: 36 atoms, 32 k-points) on 16 vCPUs, summing to 5.1 min.", "Together these used 1.7 vCPU-hours."]}}